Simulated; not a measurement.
{"formula": "K5OCl", "space_group": "C2/c", "property": "electric field gradients and quadrupole couplings", "method": {"name": "r²SCAN+rVV10", "program": "dft", "known_error": "In our tests on 74 crystals, 83 quadrupole couplings of various elements lay typically 10% from the measured ones, and within 25% four times in five, though small ones can be far off."}, "notes": ["The gradients are for atoms at rest. Vzz is the tensor's principal value of largest size. A coupling is the size of eQVzz/h, for the isotope's tabulated quadrupole moment Q (Stone, IAEA, INDC(NDS)-0833, 2021). A site's number counts its element's sites in the structure's order."], "values": {"sites": {"K1": {"Vzz_1e21_V_per_m2": -6.86, "asymmetry": 0.26, "isotope": "39K", "quadrupole_coupling_size_MHz": 10.0, "highest_NQR_line_MHz": 5.06}, "K2": {"Vzz_1e21_V_per_m2": -4.15, "asymmetry": 0.18, "isotope": "39K", "quadrupole_coupling_size_MHz": 6.05, "highest_NQR_line_MHz": 3.04}, "K3": {"Vzz_1e21_V_per_m2": -4.55, "asymmetry": 0.16, "isotope": "39K", "quadrupole_coupling_size_MHz": 6.64, "highest_NQR_line_MHz": 3.33}, "O": {"Vzz_1e21_V_per_m2": -0.83, "asymmetry": 0.54, "isotope": "17O", "quadrupole_coupling_size_MHz": 0.514, "highest_NQR_line_MHz": 0.147}, "Cl": {"Vzz_1e21_V_per_m2": -1.04, "asymmetry": 0.59, "Vzz_axis": "towards a neighbouring K", "isotope": "35Cl", "quadrupole_coupling_size_MHz": 2.06, "highest_NQR_line_MHz": 1.09}}}, "structure": {"cell": {"a": 12.947, "b": 8.818, "c": 10.326, "beta": 113.71}, "sites": [["K", "4e", 0, 0.0718, 0.25], ["K", "8f", 0.0162, 0.2866, 0.9681], ["K", "8f", 0.2233, 0.0207, 0.6157], ["O", "4a", 0, 0, 0], ["Cl", "4e", 0, 0.4381, 0.25]], "relaxed_in": "r²SCAN+rVV10", "starting_structure": "a calculated one from the Alexandria database"}, "ground_state": {"method": "r²SCAN+rVV10", "program": "dft", "energy_above_hull_meV_per_atom": 71, "magnetic_order": "none"}, "notes_on_the_results": {"notes": ["By Löwdin's projections, Cl's p orbital along the axis of Vzz holds 1.94 electrons, and the two across it 1.93 each on average. These counts move charge from anions to cations, so they compare only between sites with like neighbours, and to about 0.03 electron. In our tests an imbalance of under 0.2 electron followed the gradient poorly.", "At K1, K2, K3 and O, a coarser mesh of k-points may change the gradient by up to a quarter, or by 0.04 × 10²¹ V/m² where it is small."]}, "run_times": {"this_property": ["r²SCAN+rVV10 single point with electric field gradients, 2 runs (14 atoms): 22 s (189 k-points) and 36 s (384 k-points) on 16 vCPUs (Intel Xeon).", "r²SCAN+rVV10 single point (14 atoms, 192 k-points): 11 s on 16 vCPUs (AMD EPYC).", "Together these used 18 vCPU-minutes."]}}